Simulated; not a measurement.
{"formula": "CoRhCuGe", "space_group": "F-43m", "property": "plasma frequency and Fermi velocity", "method": {"name": "r²SCAN", "program": "The DFT code and BoltzTraP2 26.3.1", "known_error": "In our tests on 28 metals, its plasma frequencies missed the measured ones by 13% in the median and were mostly too high, most of all in the magnets Fe and FeSn, at 1.7 and 2.6 times the measured."}, "notes": ["BoltzTraP2 interpolated the bands from 213 irreducible k-points. The sums over the Fermi surface are at 300 K, without spin–orbit coupling, averaged over magnetic domains. The plasma frequency is Drude's, unscreened. All electrons are taken to have one mean free path λ, which isn't calculated. Correlations that make electrons heavier are left out.", "These are the figures of the magnetic order that is given, and can change much with that order.", "The remaining notes are on the crystal's structure and ground state.", "r²SCAN puts the magnetic metals Cr, Fe and Co too low in energy beside many of their compounds, so one that has been made can seem unstable, most of all where that element is among its competing phases.", "r²SCAN can give a metal moments that are too large, or that the real one lacks, and can choose the wrong order."], "values": {"plasma_frequency_eV": 4.87, "rms_fermi_velocity_1e5_m_per_s": 6.05, "resistivity_times_mean_free_path_1e-16_ohm_m2": 13.1}, "structure": {"cell": {"a": 5.842}, "sites": [["Co", "4a", 0, 0, 0], ["Rh", "4b", 0.5, 0.5, 0.5], ["Cu", "4c", 0.25, 0.25, 0.25], ["Ge", "4d", 0.75, 0.75, 0.75]], "relaxed_in": "r²SCAN", "starting_structure": "a calculated one from the Alexandria database"}, "ground_state": {"method": "r²SCAN", "program": "dft", "energy_above_hull_meV_per_atom": 122, "magnetic_order": "antiferromagnetic"}, "notes_on_the_results": {"notes": ["On their own k-mesh, these sums have 0.31 states per eV and atom at the Fermi level."]}, "run_times": {"this_property": ["r²SCAN single point with band energies, 3 runs (8 atoms, 864 k-points, spin-polarised): from 10 s (bands at 98 k-points) to 34 s (bands at 320 k-points) on 16 vCPUs, summing to 62 s.", "BoltzTraP2, band interpolation and Boltzmann transport, 2 runs (8 atoms, 12 bands): 9 s (98 irreducible k-points) and 11 s (213 irreducible k-points) on 4 vCPUs (AMD EPYC).", "Together these used 18 vCPU-minutes."]}}